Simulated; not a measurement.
{"material": "amorphous SiO₂/largely crystalline HfO₂ with an oxide layer of 50% Dy and 50% W", "family": "dipole layers between amorphous silica and largely crystalline hafnia", "design": {"dopant": "Dy", "codopant": "W", "share": 50}, "added_cations_1e14_per_cm2": {"Dy": 3.63, "W": 3.63}, "method": "Learned potentials made this structure. NEP89 quenched the two films, and PET-MAD relaxed them, and then, with every mass set to 25 u, melted the middle of the stack at 5000 K, held it at 3200 K for 4.5 ps, cooled it to 1400 K in 9 ps and then to 100 K, and relaxed it. r²SCAN in our DFT code at 500 eV (PAW, Γ point, dipole correction) then relaxed it for up to 12 steps, towards 0.12 eV/Å. Atoms tagged 0 stayed where the potentials put them, and those tagged 2 moved as one body. The undoped stacks' and crystalline oxides' values were calculated beforehand in our DFT code, with the same PAW files. A threshold shift is the vacuum step of a blank, which is the same stack with a layer of HfO₂, less this stack's. The learned potential is poor for open 4f shells, so it melted Y in place of Dy, and only the DFT relaxation tells the two apart. There Dy is trivalent, with its 4f electrons held in the core, so their levels are left out of the gap.", "check_against_measurements": "This method missed its check: for six elements, differences between mean shifts were 0.32 V off, where 0.25 was allowed and predicting no change gives 0.44. That supports a large change's direction, and not its size. The other quantities are unchecked. Measured with Dy alone, in other stacks: about −0.25 V from a 1 nm cap, of which an unknown share reached the interface (Van Elshocht et al., Journal of Vacuum Science and Technology B 27, 209, 2009). No measured shift was compared for W.", "limits": "There is no silicon channel, gate metal or fixed charge, and the layer was put at the interface by hand. The potentials have no explicit long-range electrostatics. PET-MAD's energies favour large dipoles more than r²SCAN's do, so it probably exaggerates differences between layers. The slab's free faces can set its gap. The melt's height is fixed by an assumed volume for each oxide, which the added thickness mostly repeats.", "note": "This is one small glass. Its step scatters from glass to glass by 0.6 to 1.2 V, depending on the layer, so only the mean of many is a prediction. A state's shares are as our DFT code divides it among the atoms, and another division would give other shares.", "caution": "Some of these results are doubtful; see the notes after them.", "zero_of_the_shifts": "The blank only adds HfO₂ to HfO₂, which should shift nothing, yet its vacuum step lies 0.26 ± 0.05 V from that of the stack with no layer, for an unknown cause. So the zero of these shifts is unsure by about that much, and those from the blank were mostly more negative than the measured ones.", "threshold_shift_of_all_cells_V": {"mean": -0.297, "standard_error": 0.073, "cells": 128, "mean_from_the_stack_with_no_layer": -0.032}, "r2SCAN": {"vacuum_step_hafnia_less_silica_eV": -1.065, "slab_gap_eV": 3.256, "highest_filled_state_shares": {"O": 0.95, "Si": 0.03, "Hf": 0.0, "W": 0.0, "Dy": 0.01}, "lowest_empty_state_shares": {"O": 0.4, "Si": 0.0, "Hf": 0.04, "W": 0.54, "Dy": 0.01}, "threshold_shift_V": 0.099, "largest_force_left_eV_per_angstrom": 0.076, "dopants": {"Dy": {"effective_coordination_number": 5.82, "oxygen_bond_angstrom": 2.288, "share_of_its_oxygens_on_Si": 0.39, "share_of_its_oxygens_on_Hf": 0.57}, "W": {"effective_coordination_number": 4.42, "oxygen_bond_angstrom": 1.815, "share_of_its_oxygens_on_Si": 0.12, "share_of_its_oxygens_on_Hf": 0.47}}, "Si_O_Si_bridges": 44, "oxygens_on_one_Si": 9, "O_O_bonds": 0}, "HSE06_on_that_structure": {"vacuum_step_hafnia_less_silica_eV": -1.141, "slab_gap_eV": 4.361}, "structure_from_the_learned_potentials": {"cell_angstrom": [10.5, 10.5, 30.0], "elements": "O Si Si Si O O O Si O O O O O O O Si O O Si Si O O Si O O Si O O Si O Si O Si O Si O O O Si O O O O O Si Si O O O Si O O O O Si O O Si O O O O O Si O Si O Si Si Si O O O O Hf O O O Hf Hf O Hf O Hf Hf O O Hf O O O O Hf O O O O Hf Hf O O O Hf O O Hf O O O O Hf O Hf Hf O O Hf Hf Hf O O O O O O O O O Hf O O Hf Hf Hf Hf O O O O Hf O O O O O W W O O Dy W O O Dy O O O O O O O O O O O Dy Dy O W O", "tags": "00010101100101010011101101110001011110000001000010010101011110101100010112121211111222221212111212222222112122211212121121221211112122121122211111111111111111111111111111", "positions_angstrom": [[7.743, 0.365, 5.616], [9.655, 6.299, 8.235], [7.18, 1.645, 6.491], [8.29, 6.798, 10.942], [1.966, 5.513, 5.818], [2.751, 3.954, 9.731], [10.245, 7.582, 7.45], [2.246, 9.244, 10.408], [1.542, 0.191, 10.98], [6.762, 8.245, 5.422], [7.498, 1.3, 8.069], [9.552, 0.979, 10.511], [8.402, 5.485, 7.584], [5.775, 9.257, 12.462], [0.429, 5.288, 8.157], [8.81, 1.433, 11.891], [3.124, 0.401, 6.843], [3.268, 7.054, 7.581], [1.368, 6.913, 11.935], [7.411, 4.22, 12.142], [5.992, 4.598, 11.433], [9.973, 4.476, 5.865], [5.538, 6.117, 10.973], [6.842, 6.739, 10.233], [5.882, 6.712, 7.409], [1.962, 3.948, 11.117], [8.228, 8.195, 11.775], [7.118, 10.023, 10.185], [1.796, 0.036, 7.713], [5.55, 1.588, 6.292], [4.544, 6.226, 8.167], [1.303, 7.963, 10.672], [3.195, 3.532, 8.259], [9.366, 6.748, 9.752], [9.47, 1.986, 17.518], [9.849, 1.541, 13.142], [7.268, 4.036, 13.755], [1.057, 1.199, 8.607], [6.973, 10.341, 8.618], [4.412, 6.795, 5.282], [4.245, 4.676, 7.785], [9.366, 8.758, 5.43], [4.045, 2.17, 8.368], [5.121, 6.912, 12.284], [7.913, 9.271, 6.011], [8.308, 4.665, 6.187], [7.144, 5.593, 5.383], [2.264, 9.379, 8.758], [8.439, 5.448, 11.856], [2.872, 6.86, 6.003], [5.365, 10.351, 8.26], [4.458, 6.278, 9.782], [7.734, 9.245, 7.66], [3.6, 9.143, 11.283], [6.051, 6.814, 5.797], [0.814, 2.724, 10.903], [7.751, 3.126, 6.161], [7.16, 9.44, 11.719], [2.631, 0.863, 17.22], [3.909, 8.742, 14.223], [1.274, 5.386, 11.368], [1.903, 3.441, 7.247], [0.333, 7.292, 13.091], [0.908, 4.65, 6.724], [2.757, 3.372, 12.364], [4.292, 8.334, 12.636], [0.64, 10.018, 6.741], [0.274, 8.526, 6.25], [4.538, 0.976, 7.41], [0.615, 1.285, 10.159], [1.712, 7.989, 5.612], [7.987, 0.144, 12.552], [2.773, 7.253, 12.713], [2.165, 5.778, 22.896], [2.124, 4.208, 19.416], [10.138, 2.283, 22.69], [6.629, 8.495, 16.16], [2.166, 9.279, 22.899], [4.504, 2.24, 20.631], [4.838, 5.841, 20.566], [3.303, 9.399, 18.853], [10.048, 5.757, 20.613], [0.896, 7.54, 21.06], [3.631, 9.278, 24.297], [6.296, 0.535, 23.195], [7.411, 2.286, 22.897], [4.883, 5.784, 22.713], [6.296, 7.532, 23.195], [0.198, 1.648, 18.55], [4.926, 0.532, 24.669], [0.856, 5.952, 19.12], [7.742, 4.035, 24.713], [10.035, 9.116, 20.574], [6.102, 4.032, 21.035], [0.749, 3.96, 20.936], [7.408, 9.284, 22.9], [9.725, 3.435, 16.794], [3.631, 2.277, 24.297], [8.888, 2.283, 24.277], [10.18, 7.533, 24.644], [7.74, 0.536, 24.712], [10.137, 5.782, 22.69], [3.63, 5.778, 24.295], [4.883, 9.283, 22.714], [8.357, 7.155, 17.693], [9.553, 0.033, 14.569], [2.483, 7.527, 24.713], [5.21, 0.664, 16.57], [2.483, 4.028, 24.713], [4.927, 7.529, 24.67], [1.052, 0.528, 23.178], [6.292, 5.863, 19.119], [2.196, 7.605, 19.183], [1.051, 4.028, 23.175], [0.545, 0.466, 20.926], [2.483, 0.527, 24.718], [6.967, 3.888, 19.068], [8.888, 5.782, 24.277], [3.22, 5.53, 16.696], [3.157, 1.666, 14.728], [10.182, 4.029, 24.646], [9.14, 8.614, 15.071], [10.179, 0.532, 24.645], [4.927, 4.031, 24.671], [6.097, 7.625, 21.075], [4.884, 2.285, 22.714], [5.877, 0.564, 21.071], [5.737, 8.931, 18.795], [4.715, 9.415, 20.544], [3.591, 7.538, 20.626], [2.166, 2.276, 22.899], [7.322, 7.862, 19.386], [1.051, 7.529, 23.175], [8.887, 9.282, 24.277], [1.949, 0.448, 19.222], [7.41, 5.783, 22.898], [3.438, 5.732, 18.78], [8.843, 7.308, 20.636], [7.741, 7.532, 24.712], [6.296, 4.034, 23.196], [10.136, 9.282, 22.69], [4.848, 5.522, 15.503], [8.384, 9.578, 19.657], [8.268, 2.242, 18.592], [2.882, 7.55, 16.998], [8.038, 7.454, 15.943], [6.278, 4.405, 15.305], [7.949, 2.767, 11.635], [9.285, 0.931, 16.289], [4.585, 9.102, 16.881], [3.877, 1.828, 16.327], [3.352, 0.452, 20.774], [2.701, 2.338, 19.397], [1.787, 8.013, 14.547], [0.79, 9.13, 18.984], [7.024, 4.243, 16.9], [7.245, 6.22, 14.954], [9.687, 5.934, 15.695], [3.832, 3.504, 17.024], [5.499, 2.593, 18.986], [8.734, 4.323, 20.109], [5.428, 2.881, 15.172], [0.91, 10.213, 14.429], [1.554, 4.346, 17.292], [1.812, 5.788, 15.291], [9.656, 2.272, 20.481], [1.612, 1.836, 13.25], [0.586, 3.517, 14.471], [0.347, 4.604, 15.838], [3.562, 4.225, 20.83]]}, "structure_after_r2SCAN": {"cell_angstrom": [10.5, 10.5, 30.0], "elements": "O Si Si Si O O O Si O O O O O O O Si O O Si Si O O Si O O Si O O Si O Si O Si O Si O O O Si O O O O O Si Si O O O Si O O O O Si O O Si O O O O O Si O Si O Si Si Si O O O O Hf O O O Hf Hf O Hf O Hf Hf O O Hf O O O O Hf O O O O Hf Hf O O O Hf O O Hf O O O O Hf O Hf Hf O O Hf Hf Hf O O O O O O O O O Hf O O Hf Hf Hf Hf O O O O Hf O O O O O W W O O Dy W O O Dy O O O O O O O O O O O Dy Dy O W O", "tags": "00010101100101010011101101110001011110000001000010010101011110101100010112121211111222221212111212222222112122211212121121221211112122121122211111111111111111111111111111", "positions_angstrom": [[7.743, 0.365, 5.616], [9.655, 6.299, 8.235], [7.18, 1.645, 6.491], [8.29, 6.782, 10.92], [1.966, 5.513, 5.818], [2.735, 3.961, 9.714], [10.245, 7.582, 7.45], [2.24, 9.258, 10.4], [1.557, 0.218, 10.977], [6.762, 8.245, 5.422], [7.498, 1.3, 8.069], [9.553, 0.883, 10.395], [8.402, 5.485, 7.584], [5.757, 9.203, 12.441], [0.429, 5.288, 8.157], [8.778, 1.389, 11.734], [3.124, 0.401, 6.843], [3.268, 7.054, 7.581], [1.337, 6.919, 11.873], [7.462, 4.134, 11.974], [6.005, 4.572, 11.39], [9.973, 4.476, 5.865], [5.535, 6.095, 10.963], [6.832, 6.743, 10.235], [5.882, 6.712, 7.409], [1.928, 3.96, 11.084], [8.218, 8.166, 11.777], [7.104, 9.99, 10.17], [1.796, 0.036, 7.713], [5.55, 1.588, 6.292], [4.544, 6.226, 8.167], [1.272, 7.997, 10.64], [3.195, 3.532, 8.259], [9.364, 6.788, 9.731], [9.47, 1.951, 17.196], [9.834, 1.515, 12.954], [7.436, 3.797, 13.559], [1.057, 1.199, 8.607], [6.973, 10.341, 8.618], [4.412, 6.795, 5.282], [4.245, 4.676, 7.785], [9.366, 8.758, 5.43], [4.045, 2.17, 8.368], [5.084, 6.862, 12.278], [7.913, 9.271, 6.011], [8.308, 4.665, 6.187], [7.144, 5.593, 5.383], [2.264, 9.379, 8.758], [8.476, 5.38, 11.735], [2.872, 6.86, 6.003], [5.365, 10.351, 8.26], [4.456, 6.281, 9.777], [7.734, 9.245, 7.66], [3.598, 9.139, 11.257], [6.051, 6.814, 5.797], [0.776, 2.728, 10.849], [7.751, 3.126, 6.161], [7.13, 9.393, 11.692], [2.826, 0.64, 16.894], [3.882, 8.712, 14.188], [1.247, 5.401, 11.303], [1.903, 3.441, 7.247], [0.291, 7.273, 13.017], [0.908, 4.65, 6.724], [2.74, 3.375, 12.308], [4.258, 8.294, 12.601], [0.64, 10.018, 6.741], [0.274, 8.526, 6.25], [4.538, 0.976, 7.41], [0.604, 1.28, 10.133], [1.712, 7.989, 5.612], [7.956, 0.132, 12.473], [2.74, 7.27, 12.649], [2.113, 5.639, 22.517], [2.098, 4.058, 19.049], [10.086, 2.144, 22.31], [6.488, 8.199, 15.842], [2.114, 9.14, 22.52], [4.48, 2.103, 20.249], [4.79, 5.708, 20.189], [3.259, 9.225, 18.542], [10.006, 5.626, 20.236], [0.855, 7.404, 20.672], [3.58, 9.138, 23.917], [6.244, 0.396, 22.815], [7.359, 2.147, 22.518], [4.831, 5.645, 22.333], [6.244, 7.394, 22.816], [0.228, 1.588, 18.185], [4.874, 0.392, 24.29], [0.811, 5.794, 18.738], [7.69, 3.896, 24.334], [10.001, 8.989, 20.182], [6.049, 3.88, 20.666], [0.713, 3.82, 20.562], [7.356, 9.145, 22.52], [9.726, 3.414, 16.513], [3.579, 2.138, 23.917], [8.836, 2.144, 23.898], [10.129, 7.394, 24.265], [7.688, 0.397, 24.333], [10.085, 5.643, 22.31], [3.578, 5.639, 23.915], [4.831, 9.144, 22.334], [8.328, 7.028, 17.359], [9.504, -0.026, 14.316], [2.431, 7.388, 24.334], [5.375, 0.551, 16.163], [2.432, 3.889, 24.333], [4.875, 7.39, 24.29], [1.0, 0.389, 22.798], [6.252, 5.722, 18.758], [2.149, 7.458, 18.832], [1.0, 3.889, 22.795], [0.522, 0.332, 20.547], [2.431, 0.388, 24.338], [6.944, 3.756, 18.748], [8.836, 5.643, 23.898], [3.256, 5.4, 16.353], [3.246, 1.495, 14.426], [10.13, 3.89, 24.266], [9.007, 8.591, 14.825], [10.127, 0.394, 24.266], [4.875, 3.892, 24.292], [6.059, 7.495, 20.694], [4.832, 2.146, 22.334], [5.832, 0.422, 20.696], [5.704, 8.836, 18.44], [4.671, 9.271, 20.182], [3.548, 7.381, 20.281], [2.114, 2.138, 22.52], [7.28, 7.756, 19.012], [0.999, 7.39, 22.796], [8.835, 9.143, 23.898], [1.946, 0.314, 18.855], [7.358, 5.644, 22.518], [3.414, 5.602, 18.43], [8.811, 7.179, 20.237], [7.69, 7.393, 24.332], [6.244, 3.894, 22.816], [10.085, 9.144, 22.31], [4.916, 5.414, 15.215], [8.352, 9.461, 19.287], [8.272, 2.143, 18.274], [2.805, 7.424, 16.671], [7.992, 7.311, 15.609], [6.34, 4.289, 15.012], [7.947, 2.709, 11.34], [9.236, 0.9, 15.994], [4.512, 9.056, 16.537], [4.019, 1.703, 15.993], [3.309, 0.322, 20.41], [2.708, 2.201, 19.01], [1.733, 7.985, 14.498], [0.752, 9.005, 18.588], [7.062, 4.128, 16.609], [7.309, 6.047, 14.552], [9.74, 5.937, 15.435], [3.874, 3.384, 16.669], [5.487, 2.438, 18.604], [8.687, 4.192, 19.805], [5.473, 2.775, 14.826], [0.866, 10.145, 14.233], [1.6, 4.208, 16.926], [1.846, 5.667, 14.96], [9.662, 2.153, 20.127], [1.609, 1.752, 13.075], [0.533, 3.467, 14.156], [0.357, 4.556, 15.524], [3.521, 4.085, 20.462]]}, "notes_on_the_results": {"known_limit": "Where our DFT code holds a lanthanide's 4f shell in the core, it uses pslibrary's PAW files with an added f projector. That projector was set by agreement with VASP, so a repeat in VASP isn't wholly independent. "}, "run_times": ["melt and quench of 2 cells with the learned potential PET-MAD, 64 runs (170 atoms): 2,054 to 5,430 s each on 4 vCPUs (AMD EPYC, Intel Xeon).", "r²SCAN relaxation in our DFT code, 128 runs (170 atoms): 115 to 960 s each on 16 vCPUs (AMD EPYC, Intel Xeon).", "HSE06 single point in our DFT code, 4 runs (170 atoms): 704 to 1,156 s each on 16 vCPUs (AMD EPYC, Intel Xeon)."]}